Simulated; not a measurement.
{"formula": "C32H34N2O2S2", "space_group": "P-1", "property": "orbital make-up of the electronic states", "method": {"name": "r²SCAN+rVV10, with Löwdin's projections of the states", "program": "our DFT code", "known_error": "In our tests on 61 crystals, our DFT code and VASP agreed within 0.05 eV on a centre and 1 point on a share nine times in ten, but another choice of orbitals often changes a share by 10 to 60% of itself, and typically moves a centre by 0.1 eV, or by 0.3 for an early metal's d and 0.7 for a metal's p."}, "notes": ["Our DFT code projects the states on free atoms' orbitals, made orthogonal by Löwdin's method, and our own script averages over energy, so counts and shares are approximate.", "A shell's centre is the mean energy of the middle 80% of its filled states, over all its element's atoms, and its marks are the means around their 10% and 90% points. Its count includes its share of the bonds, so a formally empty shell has one too.", "Energies are from the valence-band top, and states are counted down to −12 eV. A shell may have gaps between its marks, so its centre is a mean and needn't be a level. Weight in a distant band can pull a mark far out, and the centre too.", "The shares of the highest filled and the lowest empty state are means over any states that are degenerate with them. Those within 0.3 eV can differ, since a flatter band nearby can outweigh that state.", "The rest of the states lies in shells that aren't named, such as most elements' outer s, or in no orbital, as between the atoms."], "caution": "Some of these results are doubtful; see the notes after them.", "structure": {"cell": {"a": 5.059, "b": 8.19, "c": 15.51, "alpha": 83.22, "beta": 89.45, "gamma": 85.18}, "sites": [["C", "2i", 0.0478, 0.2015, 0.2791], ["C", "2i", 0.0878, 0.4877, 0.534], ["C", "2i", 0.07, 0.3533, 0.2284], ["C", "2i", 0.1114, 0.3307, 0.5946], ["C", "2i", 0.2046, 0.1538, 0.352], ["C", "2i", 0.2081, 0.6762, 0.0275], ["C", "2i", 0.2616, 0.9288, 0.9195], ["C", "2i", 0.2461, 0.4614, 0.2508], ["C", "2i", 0.2959, 0.1655, 0.7973], ["C", "2i", 0.2777, 0.5859, 0.5639], ["C", "2i", 0.3839, 0.7605, 0.9588], ["C", "2i", 0.4035, 0.498, 0.6363], ["C", "2i", 0.3861, 0.2603, 0.3742], ["C", "2i", 0.4251, 0.201, 0.7087], ["C", "2i", 0.4266, 1.0062, 0.8455], ["C", "2i", 0.4058, 0.4173, 0.3249], ["H", "2i", 0.0546, 0.6128, 0.8286], ["H", "2i", 0.0962, 0.88, 0.7378], ["H", "2i", 0.0166, 0.6568, 0], ["H", "2i", 0.063, 0.9145, 0.895], ["H", "2i", 0.0848, 0.1524, 0.7872], ["H", "2i", 0.1821, 0.0371, 0.3908], ["H", "2i", 0.1682, 0.7519, 0.0805], ["H", "2i", 0.2322, 1.0111, 0.9702], ["H", "2i", 0.2601, 0.5792, 0.2119], ["H", "2i", 0.3063, 0.2696, 0.8352], ["H", "2i", 0.2988, 0.556, 0.0554], ["H", "2i", 0.4236, 0.6826, 0.9065], ["H", "2i", 0.4072, 0.0958, 0.6724], ["H", "2i", 0.3631, 0.7852, 0.2858], ["H", "2i", 0.3784, 0.9714, 0.1301], ["H", "2i", 0.4679, 0.916, 0.7992], ["H", "2i", 0.4221, 0.2261, 0.0132], ["O", "2i", 0.0121, 0.7909, 0.4071], ["N", "2i", 0.305, 0.3447, 0.655], ["S", "2i", 0.3964, 0.7781, 0.5382]], "relaxed_in": "r²SCAN+rVV10", "starting_structure": "a measured one from the Crystallography Open Database"}, "values": {"filled_shells": {"C 2p": {"electrons_per_atom": 2.8, "centre_eV": -5.86, "lower_mark_eV": -9.9, "upper_mark_eV": -2.7}, "H 1s": {"electrons_per_atom": 0.7, "centre_eV": -6.14, "lower_mark_eV": -10.7, "upper_mark_eV": -3.7}, "O 2p": {"electrons_per_atom": 4.6, "centre_eV": -4.53, "lower_mark_eV": -7.8, "upper_mark_eV": -2.1}, "N 2p": {"electrons_per_atom": 3.1, "centre_eV": -6.23, "lower_mark_eV": -11.0, "upper_mark_eV": -1.5}, "S 3p": {"electrons_per_atom": 3.8, "centre_eV": -4.25, "lower_mark_eV": -7.9, "upper_mark_eV": -1.0}}, "shares_within_0.3_eV_of_the_valence_band_top_percent": {"C 2p": 70, "N 2p": 11, "O 2p": 10, "S 3p": 6, "H 1s": 1, "the rest": 2}, "shares_within_0.3_eV_of_the_conduction_band_bottom_percent": {"C 2p": 79, "O 2p": 16, "S 3p": 2, "the rest": 2}, "shares_of_the_highest_filled_state_percent": {"C 2p": 71, "N 2p": 12, "O 2p": 10, "S 3p": 5, "H 1s": 1, "the rest": 2}, "shares_of_the_lowest_empty_state_percent": {"C 2p": 82, "O 2p": 15, "S 3p": 1, "the rest": 2}}, "ground_state": {"method": "r²SCAN+rVV10", "program": "our DFT code", "energy_above_hull_meV_per_atom": 140, "magnetic_order": "none"}, "notes_on_the_results": {"notes": ["What a shell has below the lowest energy that is counted, as in the 2s bands of N, O and F, is left out, so its count can be short. That limit may run through a band here, so the marks and centres of H 1s and N 2p may depend on it.", "The remaining notes are on the crystal's structure and ground state.", "Its volume ends 6% smaller than in the measured structure from which it began. The calculation leaves out thermal and zero-point expansion.", "In our tests on crystals of molecules, so narrow a gap in r²SCAN+rVV10 was typically 25 to 40% narrower than HSE06's, which may itself be too narrow."]}, "run_times": {"this_property": ["Our DFT code, r²SCAN+rVV10 single point with density of states (72 atoms, 72 k-points, 308-point k-mesh for the density of states): 2.9 min on 16 vCPUs (AMD EPYC)."]}}